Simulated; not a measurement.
{"formula": "CuCl", "space_group": "F-43m", "property": "the optical frequencies, with the atoms that move in each", "method": {"name": "lattice dynamics at Γ, starting from the crystal as relaxed in HSE06+D3", "program": "our DFT code", "run_in": "HSE06+D3", "as_run": ["Our DFT code calculated the vibrations at Γ by perturbation theory in HSE06+D3, for the relaxed crystal."], "in_general": "The harmonic frequencies at the zone centre of the primitive cell are calculated in the ground state's own method and magnetic order, for a metal or an insulator. They leave out the longitudinal shift, anharmonicity and the rest of the zone, so they can't show that a crystal is stable. Against 15 or more crystals' measurements, r²SCAN's and HSE06's highest frequency was typically 2 or 3% off, more if soft. Our DFT code gives the force constants, or VASP the forces on displaced atoms, from which our own scripts take them. The scripts impose the crystal's symmetry and the acoustic sum rule, and find the modes."}, "notes": ["Our DFT code calculated the vibrations at Γ by perturbation theory in HSE06+D3, for the relaxed crystal."], "values": {"lowest_optical_vibration_at_Γ_in_cm⁻¹": 174, "highest_vibration_at_Γ_without_the_longitudinal_shift_in_cm⁻¹": 174}, "structure": {"cell": {"a": 5.351}, "sites": [["Cu", "4a", 0, 0, 0], ["Cl", "4c", 0.25, 0.25, 0.25]], "relaxed_in": "HSE06+D3", "starting_structure": "a measured one from the Crystallography Open Database"}, "notes_on_the_results": {"notes": ["Optical vibrations at Γ in cm⁻¹: 174 (×3). Its kinetic energy is 64% Cl and 36% Cu. In a polar crystal these are the transverse frequencies.", "Each element's frequency in cm⁻¹, if one of its atoms moved in every primitive cell, all in step, with the other atoms held, as a root mean square over sites and directions: Cu 104 and Cl 140. That leaves out the forces between an atom and its own copies, the nearest 3.8 Å away, so an atom that moved alone could be far faster. The root mean square of all the frequencies at Γ, with the three acoustic ones as zero, is 123 cm⁻¹."]}, "run_times": {"this_calculation": ["Our DFT code, HSE06+D3 DFPT Γ-point phonons with their ground state (2 atoms, 8×8×8 k-mesh): 1.7 min on 16 vCPUs (Intel Xeon)."]}}